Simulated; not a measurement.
{"formula": "Ni4Pt4Cu5", "space_group": "I4/m", "property": "Bader charges", "method": {"name": "r²SCAN, with Bader's analysis of the density", "program": "our DFT code", "known_error": "In our tests on over 100 crystals, our DFT code's and VASP's mean charges of an element differed by 0.01 e in the median, and by about 0.3 e at most, in perchlorates, where our DFT code's match a calculation with all the electrons."}, "notes": ["A Bader charge is not an oxidation state: in a salt it's usually smaller, and in an alloy it also counts how the atoms share the space.", "Our own script averages the atoms' charges, and gives any maximum of the density on a bond between two like atoms of a non-metal or metalloid to those atoms.", "Electrons between the atoms, as in an electride, count as an atom's unless the density has a maximum there.", "The values leave out spin–orbit coupling.", "The remaining notes are on the crystal's structure and ground state.", "r²SCAN can give a metal moments that are too large, or that the real one lacks, and can choose the wrong order."], "values": {"mean_charges_e": {"Ni": 0.23, "Pt": -0.56, "Cu": 0.26}, "mean_basin_volumes_Å3": {"Ni": 10.6, "Pt": 16.9, "Cu": 10.4}}, "structure": {"cell": {"a": 9.343, "c": 3.725}, "sites": [["Ni", "8h", 0.0764, 0.3933, 0], ["Pt", "8h", 0.146, 0.7668, 0], ["Cu", "2a", 0, 0, 0], ["Cu", "8h", 0.3092, 0.5406, 0]], "relaxed_in": "r²SCAN", "starting_structure": "a calculated one from the Alexandria database"}, "ground_state": {"method": "r²SCAN", "program": "our DFT code", "energy_above_hull_meV_per_atom": 42, "magnetic_order": "ferromagnetic"}, "run_times": {"this_property": ["Our DFT code, r²SCAN single point with Bader charges (13 atoms, 648 k-points, spin-polarised): 68 s on 16 vCPUs (AMD EPYC)."]}}